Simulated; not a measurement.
{"formula": "HfZr3As4", "space_group": "P3m1", "property": "electric field gradients and quadrupole couplings", "method": {"name": "r²SCAN", "program": "dft", "known_error": "In our tests on 74 crystals, 83 quadrupole couplings of various elements lay typically 10% from the measured ones, and within 25% four times in five, though small ones can be far off."}, "notes": ["The gradients are for atoms at rest. Vzz is the tensor's principal value of largest size. A coupling is the size of eQVzz/h, for the isotope's tabulated quadrupole moment Q (Stone, IAEA, INDC(NDS)-0833, 2021). A site's number counts its element's sites in the structure's order.", "Spin–orbit coupling is left out, which can move the gradients at and beside Hf. In our tests it moved some heavy elements' by next to nothing, and Bi's in Bi₂Se₃ by over half."], "caution": "Some of these results are doubtful; see the notes after them.", "structure": {"cell": {"a": 3.822, "c": 12.843}, "sites": [["Hf", "1a", 0, 0, 0], ["Zr", "1a", 0, 0, 0.2649], ["Zr", "1b", "1/3", "2/3", 0.499], ["Zr", "1b", "1/3", "2/3", 0.7667], ["As", "1a", 0, 0, 0.6332], ["As", "1b", "1/3", "2/3", 0.1299], ["As", "1c", "2/3", "1/3", 0.382], ["As", "1c", "2/3", "1/3", 0.8856]], "relaxed_in": "r²SCAN", "starting_structure": "a calculated one from the Open Quantum Materials Database"}, "values": {"sites": {"Hf": {"Vzz_1e21_V_per_m2": -8.34, "asymmetry": 0.0, "isotope": "177Hf", "quadrupole_coupling_size_MHz": 679, "highest_NQR_line_MHz": 146}, "Zr1": {"Vzz_1e21_V_per_m2": -3.16, "asymmetry": 0.0, "isotope": "91Zr", "quadrupole_coupling_size_MHz": 13.5, "highest_NQR_line_MHz": 4.04}, "Zr2": {"Vzz_1e21_V_per_m2": -3.07, "asymmetry": 0.0, "isotope": "91Zr", "quadrupole_coupling_size_MHz": 13.1, "highest_NQR_line_MHz": 3.92}, "Zr3": {"Vzz_1e21_V_per_m2": -3.2, "asymmetry": 0.0, "isotope": "91Zr", "quadrupole_coupling_size_MHz": 13.6, "highest_NQR_line_MHz": 4.09}, "As1": {"Vzz_1e21_V_per_m2": -0.65, "asymmetry": 0.0, "Vzz_axis": "along c", "isotope": "75As", "quadrupole_coupling_size_MHz": 4.9, "highest_NQR_line_MHz": 2.45}, "As2": {"Vzz_1e21_V_per_m2": -0.81, "asymmetry": 0.0, "Vzz_axis": "along c", "isotope": "75As", "quadrupole_coupling_size_MHz": 6.07, "highest_NQR_line_MHz": 3.04}, "As3": {"Vzz_1e21_V_per_m2": 2.44, "asymmetry": 0.0, "Vzz_axis": "along c", "isotope": "75As", "quadrupole_coupling_size_MHz": 18.4, "highest_NQR_line_MHz": 9.18}, "As4": {"Vzz_1e21_V_per_m2": 2.22, "asymmetry": 0.0, "Vzz_axis": "along c", "isotope": "75As", "quadrupole_coupling_size_MHz": 16.7, "highest_NQR_line_MHz": 8.36}}}, "ground_state": {"method": "r²SCAN", "program": "dft", "energy_above_hull_meV_per_atom": 0, "magnetic_order": "none"}, "notes_on_the_results": {"notes": ["By Löwdin's projections, As2's p orbital along the axis of Vzz holds 1.32 electrons, and the two across it 1.29 each on average; As3's p orbital along the axis of Vzz holds 1.29 electrons, and the two across it 1.30 each on average; As4's p orbital along the axis of Vzz holds 1.29 electrons, and the two across it 1.30 each on average. These counts move charge from anions to cations, so they compare only between sites with like neighbours, and to about 0.03 electron. In our tests an imbalance of under 0.2 electron followed the gradient poorly.", "At Hf, Zr1, Zr2 and Zr3, a coarser mesh of k-points may change the gradient by up to a quarter, or by 0.04 × 10²¹ V/m² where it is small."]}, "run_times": {"this_property": ["r²SCAN single point with electric field gradients, 2 runs (8 atoms): 17 s (1,445 k-points) and 34 s (3,087 k-points) on 16 vCPUs.", "r²SCAN single point (8 atoms, 676 k-points): 42 s on 4 vCPUs (AMD EPYC).", "Together these used 16 vCPU-minutes."]}}